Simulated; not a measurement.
{"formula": "Rb2Sr2NpO6", "space_group": "C2/m", "property": "orbital make-up of the electronic states", "method": {"name": "r²SCAN+U (U = 1 eV on Np), with Löwdin's projections of the states", "program": "dft", "known_error": "We haven't tested it with a U on an f shell, and without a U another choice of orbitals often changes a share by 10 to 60% of itself, and typically moves a centre by 0.1 eV, or by 0.3 for an early metal's d and 0.7 for a metal's p."}, "notes": ["The DFT code projects the states on free atoms' orbitals, made orthogonal by Löwdin's method, and our own script averages over energy, so counts and shares are approximate.", "A shell's centre is the mean energy of the middle 80% of its filled states, over all its element's atoms, and its marks are the means around their 10% and 90% points. Its count includes its share of the bonds, so a formally empty shell has one too.", "What a shell has below the lowest energy that is counted, as in the 2s bands of N, O and F, is left out, so its count can be short.", "Energies are from the valence-band top, and states are counted down to −12 eV, or −17 for Rb 4p. A shell may have gaps between its marks, so its centre is a mean and needn't be a level. Weight in a distant band can pull a mark far out, and the centre too.", "The U lowers the filled states of the shell that it acts on and raises the empty ones, so these figures depend on its size.", "In reality the 5f states of Np are much changed by spin–orbit coupling and by correlation, which are left out, so their figures are only a rough guide.", "The shares of the highest filled and the lowest empty state are means over any states that are degenerate with them. Those within 0.3 eV can differ, since a flatter band nearby can outweigh that state.", "The rest of the states lies in shells that aren't named, such as most elements' outer s, or in no orbital, as between the atoms. Most metals' empty p shells aren't projected on, so their neighbours' counts and shares take in part of that weight.", "The empty d shell of Sr is projected on for the shares, and not for the counts.", "The d shells of Sr and Np are wide enough to take in part of the neighbours' states, so their weight in the filled states can be too high.", "These states are calculated without spin–orbit coupling, which would split Rb 4p.", "The remaining notes are on the crystal's structure and ground state.", "The ground state's moments on neptunium are the spins alone, without the orbital moments that spin–orbit coupling brings. The real moments on neptunium, and their order, may be quite different, or they may vanish.", "With spin–orbit coupling a gap in r²SCAN+U is usually too narrow, so it needn't be nearer the real one than the gap without.", "r²SCAN+U can choose the wrong magnetic order, or give one to a crystal that really has none."], "caution": "The crystal's structure or ground state is in some doubt; see the notes after the results.", "values": {"filled_shells": {"Rb 4p": {"electrons_per_atom": 6.0, "centre_eV": -10.01, "lower_mark_eV": -10.4, "upper_mark_eV": -9.7}, "Np 6d": {"electrons_per_atom": 1.7, "centre_eV": -2.57, "lower_mark_eV": -2.9, "upper_mark_eV": -2.1}, "Np 5f": {"electrons_per_atom": 3.5, "centre_eV": -1.04, "lower_mark_eV": -2.0, "upper_mark_eV": 0.0}, "O 2p": {"electrons_per_atom": 4.9, "centre_eV": -1.5, "lower_mark_eV": -2.7, "upper_mark_eV": -0.4}}, "shares_within_0.3_eV_of_the_valence_band_top_percent": {"Np 5f": 47, "O 2p": 46, "Sr 4d": 2, "the rest": 5}, "shares_within_0.3_eV_of_the_conduction_band_bottom_percent": {"Np 5f": 83, "O 2p": 12, "Sr 4d": 2, "the rest": 3}, "shares_of_the_highest_filled_state_percent": {"Np 5f": 89, "O 2p": 10, "the rest": 1}, "shares_of_the_lowest_empty_state_percent": {"Np 5f": 84, "O 2p": 9, "Sr 4d": 4, "the rest": 4}, "other_spins_edge_below_the_valence_band_top_eV": 0.17, "other_spins_edge_above_the_conduction_band_bottom_eV": 0.12, "top_and_bottom_have_opposite_spins": false}, "structure": {"cell": {"a": 6.322, "b": 10.646, "c": 6.868, "beta": 107.48}, "sites": [["Rb", "4g", 0, 0.171, 0], ["Sr", "4h", 0, 0.337, 0.5], ["Np", "2c", 0, 0, 0.5], ["O", "4i", 0.2162, 0, 0.3244], ["O", "8j", 0.194, 0.1448, 0.6699]], "relaxed_in": "r²SCAN+U (U = 1 eV on Np)", "starting_structure": "a calculated one from the Alexandria database"}, "ground_state": {"method": "r²SCAN+U", "program": "dft", "energy_above_hull_meV_per_atom": 15, "magnetic_order": "ferromagnetic", "kind_of_order_is_decided_in_this_method": false}, "notes_on_the_results": {"notes": ["The highest energy at which Rb 4p holds most of the states is −9.69 eV, and the next band begins 6.60 eV above that.", "The remaining notes are on the crystal's structure and ground state.", "The magnetic order is undecided, since the lowest states are too close to rank with confidence.", "The electrons with a U may settle in several states, and this is the lowest that a search found in this cell."]}, "run_times": {"this_property": ["r²SCAN+U single point with density of states, 2 runs (11 atoms, 100 k-points, 1,089-point k-mesh for the density of states, spin-polarised): 89 s to 1.7 min each on 16 vCPUs (Intel Xeon).", "Of these, the runs added for the analysis of the shells (methods run: r²SCAN+U) used 24 vCPU-minutes.", "Of these, the runs added for the analysis of the band edges (methods run: r²SCAN+U) used 27 vCPU-minutes.", "A calculation may also rest on runs that weren't added for it."]}}